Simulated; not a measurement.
{"formula": "ZrSb2", "space_group": "Pnnm", "property": "electric field gradients and quadrupole couplings", "method": {"name": "r²SCAN", "program": "dft", "known_error": "In our tests on 74 crystals, 83 quadrupole couplings of various elements lay typically 10% from the measured ones, and within 25% four times in five, though small ones can be far off."}, "notes": ["The gradients are for atoms at rest. Vzz is the tensor's principal value of largest size. A coupling is the size of eQVzz/h, for the isotope's tabulated quadrupole moment Q (Stone, IAEA, INDC(NDS)-0833, 2021). A site's number counts its element's sites in the structure's order.", "Spin–orbit coupling is left out, which can move the gradients at and beside Sb. In our tests it moved some heavy elements' by next to nothing, and Bi's in Bi₂Se₃ by over half."], "caution": "Some of these results are doubtful; see the notes after them.", "values": {"sites": {"Zr1": {"Vzz_1e21_V_per_m2": -1.26, "asymmetry": 0.77, "isotope": "91Zr", "quadrupole_coupling_size_MHz": 5.37, "highest_NQR_line_MHz": 1.48}, "Zr2": {"Vzz_1e21_V_per_m2": -4.49, "asymmetry": 0.92, "isotope": "91Zr", "quadrupole_coupling_size_MHz": 19.1, "highest_NQR_line_MHz": 5.12}, "Sb1": {"Vzz_1e21_V_per_m2": -23.8, "asymmetry": 0.89, "Vzz_axis": "at 77° to its shortest bond (to Sb)", "isotope": "121Sb", "quadrupole_coupling_size_MHz": 313, "highest_NQR_line_MHz": 84.4}, "Sb2": {"Vzz_1e21_V_per_m2": -31.3, "asymmetry": 0.46, "Vzz_axis": "at 42° to its shortest bond (to Zr)", "isotope": "121Sb", "quadrupole_coupling_size_MHz": 411, "highest_NQR_line_MHz": 119}, "Sb3": {"Vzz_1e21_V_per_m2": 29.2, "asymmetry": 0.94, "Vzz_axis": "at 75° to its shortest bond (to Zr)", "isotope": "121Sb", "quadrupole_coupling_size_MHz": 383, "highest_NQR_line_MHz": 102}, "Sb4": {"Vzz_1e21_V_per_m2": 4.04, "asymmetry": 0.7, "Vzz_axis": "towards a neighbouring Sb", "isotope": "121Sb", "quadrupole_coupling_size_MHz": 53.1, "highest_NQR_line_MHz": 14.8}}}, "structure": {"cell": {"a": 10.059, "b": 15.064, "c": 3.924}, "sites": [["Zr", "4g", 0.0198, 0.2509, 0], ["Zr", "4g", 0.1689, 0.5071, 0], ["Sb", "4g", 0.1163, 0.0582, 0], ["Sb", "4g", 0.2714, 0.6978, 0], ["Sb", "4g", 0.3366, 0.3408, 0], ["Sb", "4g", 0.4883, 0.8976, 0]], "relaxed_in": "r²SCAN", "starting_structure": "a measured one from the Crystallography Open Database"}, "ground_state": {"method": "r²SCAN", "program": "dft", "energy_above_hull_meV_per_atom": 0, "magnetic_order": "none"}, "notes_on_the_results": {"notes": ["By Löwdin's projections, Sb1's p orbital along the axis of Vzz holds 1.29 electrons, and the two across it 1.05 each on average; Sb2's p orbital along the axis of Vzz holds 1.31 electrons, and the two across it 1.01 each on average; Sb3's p orbital along the axis of Vzz holds 0.99 electrons, and the two across it 1.21 each on average. These counts move charge from anions to cations, so they compare only between sites with like neighbours, and to about 0.03 electron. In our tests such counts followed large changes of a gradient, but not always those of about 10%.", "At Zr1 and Zr2, a coarser mesh of k-points may change the gradient by up to a quarter, or by 0.04 × 10²¹ V/m² where it is small.", "Where the asymmetry is near 1, Vzz's sign and axis say little."]}, "run_times": {"this_property": ["r²SCAN single point with electric field gradients, 2 runs (24 atoms): 31 s (330 k-points) and 32 s (168 k-points) on 16 vCPUs (AMD EPYC).", "r²SCAN single point (24 atoms, 168 k-points): 39 s on 16 vCPUs (AMD EPYC).", "Together these used 27 vCPU-minutes."]}}